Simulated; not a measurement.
{"formula": "CuBe2GaTe4", "space_group": "I-42m", "property": "vacancy", "of": {"defect": "Be vacancy", "charge": 0}, "method": {"name": "r²SCAN+rVV10 supercell, relaxed in a fixed cell", "program": "dft", "known_error": "In 25 pure metals the vacancy's energy was 0.3 eV from the measured one on average and up to 1.1 eV off, and five vacancies other than O's in compounds with a gap were 0.2 to 1.1 eV too low; no alloy or metallic compound was checked, and of magnetic compounds only two oxides, whose O vacancies were 0.3 and 0.9 eV too high."}, "notes": ["It is in a supercell of 64 atoms that repeats every 11.6 Å.", "In the compound the chemical potential of Be is at most its element's, and wherever it is lower, the vacancy costs less by as much.", "This functional tends to spread holes that may really be localised, with a distortion and a deep level, and no starting structure was made to localise a single one.", "Only the neutral defect was calculated, though in a crystal with a gap a charged one may cost less.", "The values leave out spin–orbit coupling.", "The remaining notes are on the crystal's structure and ground state.", "r²SCAN+rVV10 puts Cu's and Ag's filled d levels too high, so such a compound's gap is typically 0.6 to 1.1 eV too narrow, and can close.", "With spin–orbit coupling a gap in r²SCAN+rVV10 is usually too narrow, so it needn't be nearer the real one than the gap without."], "caution": "Some of these results are doubtful; see the notes after them.", "values": {"formation_energy_with_its_atom_put_in_its_element_eV": 1.44, "the_same_with_no_atom_moved_eV": 1.65, "element_as": "hcp Be (space group P6_3/mmc)", "change_of_net_moment_muB": 0.0}, "structure": {"cell": {"a": 5.818, "c": 11.63}, "sites": [["Cu", "2a", 0, 0, 0], ["Be", "4d", 0, 0.5, 0.25], ["Ga", "2b", 0, 0, 0.5], ["Te", "8i", 0.2443, 0.2443, 0.1332]], "relaxed_in": "r²SCAN+rVV10", "starting_structure": "a calculated one, made by putting other elements into a structure from the Materials Project or the Crystallography Open Database and relaxing it with the learned potential PET-OMat"}, "ground_state": {"method": "r²SCAN+rVV10", "program": "dft", "energy_above_hull_meV_per_atom": 18, "magnetic_order": "none"}, "notes_on_the_results": {"notes": ["Relaxing moves the nearest atoms: 4 Te by 0.06 Å inwards.", "The crystal's gap in r²SCAN+rVV10 is 1.06 eV, and the vacancy leaves 2.0 holes in the valence band or near it. Electrons or holes crowd the band of so small a cell, and an estimate of that, 0.15 eV, has been taken off the energy. Even so, the vacancy's energy can lie 0.5 eV from a lone one's.", "A learned potential (PET-OMat) gave DFT its first guess, and found no other low minimum by pushing the atoms around this vacancy. Two further starting structures for DFT had a new bond between two of the vacancy's anions. Those gave no clearly lower form."]}, "run_times": {"this_property": ["The learned potential PET-OMat, relaxations of a supercell with a vacancy (63 atoms, 1 defect position): 21 s on 16 vCPUs (Intel Xeon).", "r²SCAN+rVV10 relaxation in a fixed cell, 4 runs (9 k-points): from 31 s (64 atoms, 4 steps) to 94 s (63 atoms, 9 steps) on 16 vCPUs (AMD EPYC), summing to 3.6 min.", "r²SCAN+rVV10 single point, 8 runs (63 atoms): from 21 s (16 k-points) to 90 s (9 k-points, spin-polarised) on 16 vCPUs (AMD EPYC), summing to 7.5 min.", "r²SCAN+rVV10 single point, 2 runs (8 atoms): 8 s (72 k-points) and 10 s (128 k-points) on 4 vCPUs (AMD EPYC).", "Together these used 3.1 vCPU-hours.", "Its runs, timed or not, include those on the perfect crystal, but not any shared ones behind its element's energy."]}}